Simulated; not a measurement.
{"formula": "RbNiMnS3", "space_group": "P2_1/m", "property": "Bader charges", "method": {"name": "r²SCAN, with Bader's analysis of the density", "program": "our DFT code", "known_error": "In our tests on over 100 crystals, our DFT code's and VASP's mean charges of an element differed by 0.01 e in the median, and by about 0.3 e at most, in perchlorates, where our DFT code's match a calculation with all the electrons."}, "notes": ["Sites are numbered by element in the order of the structure's list, and are given only where an element's atoms differ by 0.05 e or more.", "A Bader charge is not an oxidation state: in a salt it's usually smaller, and in an alloy it also counts how the atoms share the space.", "Our own script averages the atoms' charges, and gives any maximum of the density on a bond between two like atoms of a non-metal or metalloid to those atoms.", "Electrons between the atoms, as in an electride, count as an atom's unless the density has a maximum there.", "The remaining notes are on the crystal's structure and ground state.", "Without a U, r²SCAN can turn an insulating sulfide or selenide with moments into a metal, as r²SCAN did GaV₄S₈ in our tests, though most such metals had no gap in HSE06 either.", "r²SCAN can give a metal moments that are too large, or that the real one lacks, and can choose the wrong order."], "values": {"mean_charges_e": {"Rb": 0.83, "Ni": 0.62, "Mn": 1.34, "S": -0.93}, "charges_of_unlike_sites_e": {"S1": -0.96, "S2": -1.02, "S3": -0.8}, "mean_basin_volumes_Å3": {"Rb": 26.7, "Ni": 11.6, "Mn": 10.6, "S": 27.7}}, "structure": {"cell": {"a": 8.648, "b": 3.561, "c": 9.415, "beta": 109.67}, "sites": [["Rb", "2e", 0.2025, 0.25, 0.2314], ["Ni", "2e", 0.0792, 0.25, 0.5939], ["Mn", "2e", 0.6517, 0.25, 0.1342], ["S", "2e", 0.1554, 0.25, 0.8471], ["S", "2e", 0.5214, 0.25, 0.8465], ["S", "2e", 0.8053, 0.25, 0.4685]], "relaxed_in": "r²SCAN", "starting_structure": "a calculated one from the Open Quantum Materials Database"}, "ground_state": {"method": "r²SCAN", "program": "our DFT code", "energy_above_hull_meV_per_atom": 77, "magnetic_order": "antiferromagnetic"}, "notes_on_the_results": {"notes": ["The basins leave out 3% of the cell, where the density is under 0.001 electrons per bohr³."]}, "run_times": {"this_property": ["Our DFT code, r²SCAN single point with Bader charges (24 atoms, 192 k-points, spin-polarised): 4.0 min on 16 vCPUs (Intel Xeon)."]}}